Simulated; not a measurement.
{"formula": "BaNbS3", "space_group": "P6_3/mmc", "property": "surface energy and work function", "of": {"face": "(1 1 -2 0)", "termination": "half a plane of S, with BaNbS at 1.77 Å beneath it as cut"}, "method": {"name": "r²SCAN on a slab", "program": "dft", "known_error": "In our r²SCAN tests, work functions were 0.2 eV too low on average and up to 0.7 (37 faces of 16 crystals), and five elements' mean surface energies within 21% of measurement; compounds' are untested."}, "notes": ["The surface stress is rough: in our test on one face of a metal, it went from 0.8 to 1.9 N/m with the mesh and the thickness.", "The cut leaves half of one plane on each side, and a face that ends in a whole plane can have very different values.", "The cut breaks 23.3 Ba–S (3.46 Å) bonds per nm², for the two new faces together.", "The slab is bare and stoichiometric. A learned potential (PET-OMat) chose its cut and starting positions, from which r²SCAN relaxed it. A reconstruction may have been missed, and no other thickness was tried."], "caution": "Some of these results are doubtful; see the notes after them.", "values": {"surface_energy_J_per_m2": 0.35, "work_function_eV": 4.18, "tensile_surface_stress_averaged_over_directions_N_per_m": -0.1, "outer_atoms_move_out_from_slab_middle_A": {"S": -0.06}}, "structure": {"cell": {"a": 6.924, "c": 5.714}, "sites": [["Ba", "2c", "1/3", "2/3", 0.25], ["Nb", "2a", 0, 0, 0], ["S", "6h", 0.8297, 0.6594, 0.25]], "relaxed_in": "r²SCAN", "starting_structure": "a calculated one from the Materials Project", "slab": {"atoms": 30, "thickness_A": 10.4, "surface_cell": {"a": 5.71, "b": 11.99, "gamma": 90.0}}}, "ground_state": {"method": "r²SCAN", "program": "dft", "energy_above_hull_meV_per_atom": 18, "magnetic_order": "none"}, "notes_on_the_results": {"notes": ["The atoms of so soft a crystal can stay where the learned potential left them, with forces under the limit, so the outer atoms' moves are unsure."]}, "run_times": {"this_property": ["The learned potential PET-OMat, first guess at the structure, which DFT may not use (10 atoms): 7 s on 4 vCPUs (Intel Xeon).", "The learned potential PET-OMat, screening and relaxations of candidate slabs, 3 runs (at most 112 atoms): from 84 s (1 face) to 6.3 min (12 faces) on 16 vCPUs (AMD EPYC), summing to 9.9 min.", "r²SCAN relaxation in a fixed cell (30 atoms, 42 k-points, cell with vacuum, 5 steps): 59 s on 16 vCPUs (Intel Xeon).", "r²SCAN single point, 3 runs: from 38 s (10 atoms, 880 k-points) to 97 s (30 atoms, 80 k-points, cell with vacuum) on 4 vCPUs, summing to 2.9 min.", "r²SCAN relaxation in a fixed cell, 2 runs (30 atoms, cell with vacuum): 40 s (28 k-points, 5 steps) and 2.0 min (30 k-points, 7 steps) on 16 vCPUs (Intel Xeon).", "r²SCAN single point, 2 runs (30 atoms, cell with vacuum): 39 s (50 k-points) and 94 s (56 k-points) on 16 vCPUs (Intel Xeon).", "r²SCAN single point (10 atoms, 896 k-points): 2.3 min on 4 vCPUs (Intel Xeon).", "Together these used 4.6 vCPU-hours.", "These runs were for 3 cuts of its faces together."]}}